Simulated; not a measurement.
{"formula": "ScSbSe3", "space_group": "P2_1/m", "property": "point defect", "of": {"defect": "interstitial Se"}, "method": {"name": "r²SCAN+rVV10 supercell at one k-point, searched from several starting structures in PBEsol, corrected for its size, and set against HSE06's band edges", "program": "VASP 6.6.1, with our DFT code for the band edges and the permittivity, and pydefect 0.10.1 for the correction", "known_error": "This sort of defect wasn't checked systematically, but donors' levels deeper than 0.1 eV were 0.4 eV from measured ones on average, and anion vacancies' 0.6 eV; formation energies were 0.5 eV off for Schottky and Frenkel pairs, nearly all in halides, and a like calculation of neutral oxygen vacancies was 0.8 eV off."}, "notes": ["Charges from 0 to −2 were calculated, in a supercell of 50 atoms whose images lie 10.5 Å apart. There, at one mean-value k-point, away from Γ, VASP relaxed nine defect structures with PBEsol, and then, with r²SCAN+rVV10, the best at each charge that the defect held. A relaxation stops, often at its first step in the second functional, once it is predicted to gain under 4 meV more in the first or 8 meV in the second, and that gain is counted. One that runs out of steps may have up to 50 meV left. The size correction (after Kumagai and Oba) uses a static permittivity of 8 to 26 by axis.", "Only its likeliest places were calculated, so a lower one may have been missed. Only the nearest neighbours are listed, so longer bonds may be left out.", "The remaining notes are on the crystal's structure and ground state.", "Without spin–orbit coupling, a narrow gap in r²SCAN+rVV10 of a compound of Sb, Te, Hg or Tl can be too wide as well as too narrow."], "caution": "Some of these results are doubtful; see the notes after them.", "values": {"host_band_gap_eV": 1.13, "stable_charges": [0, -2], "further_charges_may_be_stable": true, "transition_levels": [{"charges": "0/-2", "above_valence_band_eV": 0.7, "below_conduction_band_eV": 0.43}], "formation_energy_with_fermi_level_at_valence_band_top_eV": {"0": 1.11, "-2": 2.51}, "formation_energy_with_fermi_level_in_mid_gap_eV": 1.11, "growth_for_these_energies": {"favours_the_defect": "most", "chemical_potentials_from_elements_at_0_K_eV": {"Se": -0.01}, "in_equilibrium_with": ["the phases into which the crystal would decompose, in its place", "solid Sb₂Se₃ from the Materials Project", "solid SbSe₂ (structure by analogy)"]}, "opposite_growth": {"chemical_potentials_from_elements_at_0_K_eV": {"Se": -0.48}, "in_equilibrium_with": ["the phases into which the crystal would decompose, in its place", "elemental Sb", "solid Sb₂Se₃ from the Materials Project"], "adds_to_formation_energy_eV": 0.47}}, "structure": {"cell": {"a": 7.007, "b": 3.888, "c": 9.657, "beta": 89.94}, "sites": [["Sc", "2e", 0.0688, 0.25, 0.326], ["Sb", "2e", 0.4195, 0.25, 0.7017], ["Se", "2e", 0.0876, 0.25, 0.8323], ["Se", "2e", 0.397, 0.25, 0.1587], ["Se", "2e", 0.7772, 0.25, 0.5095]], "relaxed_in": "r²SCAN+rVV10", "starting_structure": "a calculated one from the Alexandria database"}, "ground_state": {"method": "r²SCAN+rVV10", "program": "our DFT code", "energy_above_hull_meV_per_atom": 27, "magnetic_order": "none"}, "notes_on_the_results": {"notes": ["Aligned by the mean electrostatic potential, HSE06's valence-band top lies 0.10 eV below r²SCAN+rVV10's, and its conduction-band bottom 0.26 eV above r²SCAN+rVV10's, whose gap is 0.78 eV with the supercell's settings. These values leave out spin–orbit coupling, which narrows the ground state's gap by 0.04 eV. Unless it is said below, a deep level stays put while those edges move, so its depth changes by that edge's shift.", "The level (0/−2) is where those two charges cross, but the charge −1 may be stable between them, since not every starting structure settled in the search for a distortion that traps its hole. The charge of 0 may not be stable at all, since the state at a charge of −1 may lie lower.", "At a charge of −2, it has 1 Sb at 2.64 Å, 2 Sc at 2.72 Å and 3 Se at 2.78 to 2.90 Å. At a charge of 0, it has 1 Se at 2.34 Å, 1 Sb at 2.64 Å and 1 Sc at 2.78 Å, and one Se atom has moved 1.3 Å away from it.", "These energies put the crystal 27 meV per atom above its competing phases of other formulas, which is within the functional's error, so it is taken as level with them, which narrows the chemical potentials' range or fixes them. From its element at 0 K, whatever else that would form, it costs 0.01 eV less.", "No run was made at a positive charge, since the search stops where PBEsol shows no level of the defect's own for more holes, so such a state isn't ruled out. Not every starting structure settled in the search for a distortion that traps a hole at a charge of −2, so a lower state at a charge of −1 may have been missed.", "These further numbers aren't settled. By r²SCAN+rVV10's own states, at 0, −1 and −2, (−1/−2) lies 0.01 eV inside the valence band. A carrier in a wide orbital is counted from its band edge there, and moves with it from r²SCAN to HSE06. The energy of so spread a hole depends on the cell. At its one k-point, the perfect crystal's highest filled level lies 0.36 eV below the valence-band top."]}, "run_times": {"this_property": ["Our DFT code, r²SCAN single point, 2 runs (10 atoms): 7 s (36 k-points) and 13 s (144 k-points) on 4 vCPUs (AMD EPYC).", "Our DFT code, r²SCAN single point with band energies (10 atoms, 96 k-points, bands at 139 k-points): 12 s on 16 vCPUs (AMD EPYC).", "Our DFT code, r²SCAN single point with band energies, 2 runs (10 atoms): 13 s (72 k-points, bands at 4 k-points) and 18 s (96 k-points, bands at 40 k-points) on 4 vCPUs (AMD EPYC).", "Our DFT code, HSE06 single point with band energies (10 atoms, 72 k-points, bands at 2 k-points): 2.9 min on 16 vCPUs (AMD EPYC).", "Our DFT code, r²SCAN DFPT Γ-point phonons, permittivity and Born charges with their ground state (10 atoms, 96 k-points, further k-points of its own for the field's response): 82 s on 16 vCPUs (AMD EPYC).", "pydefect, finite-size charge corrections, 6 runs: 2 s each on 4 vCPUs (Intel Xeon), summing to 12 s.", "Its runs, timed or not, include those on the perfect crystal, and any on an element, but not those behind its hull of competing phases."]}}